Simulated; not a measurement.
{"series": "Core levels after adsorption of W(CO)6 on monoclinic ZrO₂(-111)", "what_changes": "how the surface is ended", "about": "These values are gathered from the members' own records, and the series may have further members that aren't given here. A pair of members is compared in the methods that have both. The methods disagree on it if two put it in opposite orders, each by more than any stated margin, and it's otherwise too close to tell if one is within that margin. Signs are counted likewise. A percentage is null where the mean size is within the margin. Agreement between methods doesn't show that they're right.", "quantities": [{"quantity": "W 4f7/2 binding energy from the clean face's vacuum level, in eV", "methods_and_checks": ["Plane-wave PAW DFT in VASP 6.6.1, as the difference of total energies with and without a core hole, corrected on a surface for the hole's periodic images. Each functional takes the same structure, which r²SCAN+rVV10 in our DFT code relaxed, mostly from a learned potential's proposal. Each element's binding energies are tied to one measured line, so the functionals' agreement on their size shows little, and it's their changes between members that test them. The runs have a frozen core, and on our test molecules r²SCAN's 2p shifts of Al, Si, P and S were on average 6 to 7% larger than all-electron PySCF's, by up to 0.6 eV, and some metals' were off by as large a share or more. A small shift whose initial- and final-state parts nearly cancel can be off by a larger one. A member with unlike atoms of an element gives the sort that its note names. Unless the quantity names an element, that atom can be of another element from one member to the next, as the one that binds comes first. Outside metals each face has its own zero, its vacuum level, so a change of binding energy between faces includes that of their potentials, and spectra wouldn't show it as it stands. Members can differ in their site and coverage, and their own records have the known errors."], "members": [{"member": "bare monoclinic ZrO₂(-111)", "note": "4f7/2 of W in W(CO)6, bonded to 6 C; its sort is unchecked against measurements", "r²SCAN": 36.38, "HSE06": 36.17, "PBEsol": 36.29}, {"member": "hydroxylated monoclinic ZrO₂(-111), with 4.5 bridging OH per nm²", "note": "4f7/2 of W in W(CO)6, bonded to 6 C; its sort is unchecked against measurements", "r²SCAN": 37.48, "HSE06": 37.23, "PBEsol": 37.37}], "agreement": {"margin": 0.1, "all methods": {"on_each_member's_sign": {"agree": 2, "disagree": 0}, "on_each_pair's_order": {"agree": 1, "disagree": 0}}, "HSE06 against r²SCAN": {"on_each_member's_sign": {"agree": 2, "disagree": 0}, "on_each_pair's_order": {"agree": 1, "disagree": 0}, "mean_difference": -0.23, "mean_absolute_difference_as_percent_of_the_mean_size": 0.6, "mean_absolute_difference_in_changes_between_members_as_percent_of_their_mean_size": 3.6}, "PBEsol against r²SCAN": {"on_each_member's_sign": {"agree": 2, "disagree": 0}, "on_each_pair's_order": {"agree": 1, "disagree": 0}, "mean_difference": -0.1, "mean_absolute_difference_as_percent_of_the_mean_size": 0.3, "mean_absolute_difference_in_changes_between_members_as_percent_of_their_mean_size": 1.8}}}, {"quantity": "O 1s binding energy from the clean face's vacuum level, in eV", "methods_and_checks": ["Plane-wave PAW DFT in VASP 6.6.1, as the difference of total energies with and without a core hole, corrected on a surface for the hole's periodic images. Each functional takes the same structure, which r²SCAN+rVV10 in our DFT code relaxed, mostly from a learned potential's proposal. Each element's binding energies are tied to one measured line, so the functionals' agreement on their size shows little, and it's their changes between members that test them. The runs have a frozen core, and on our test molecules r²SCAN's 2p shifts of Al, Si, P and S were on average 6 to 7% larger than all-electron PySCF's, by up to 0.6 eV, and some metals' were off by as large a share or more. A small shift whose initial- and final-state parts nearly cancel can be off by a larger one. A member with unlike atoms of an element gives the sort that its note names. Unless the quantity names an element, that atom can be of another element from one member to the next, as the one that binds comes first. Outside metals each face has its own zero, its vacuum level, so a change of binding energy between faces includes that of their potentials, and spectra wouldn't show it as it stands. Members can differ in their site and coverage, and their own records have the known errors."], "members": [{"member": "bare monoclinic ZrO₂(-111)", "note": "1s of O in W(CO)6, bonded to C, and to Zr of the surface; the mean of 1 at 536.21 and 2 at 537.91 in r²SCAN; its sort is unchecked against measurements", "r²SCAN": 537.34, "HSE06": 537.32, "PBEsol": 537.38}, {"member": "hydroxylated monoclinic ZrO₂(-111), with 4.5 bridging OH per nm²", "note": "1s of O in W(CO)6, bonded to C, and to Zr of the surface; its sort is unchecked against measurements", "r²SCAN": 539.04, "HSE06": 539.03, "PBEsol": 538.99}], "agreement": {"margin": 0.1, "all methods": {"on_each_member's_sign": {"agree": 2, "disagree": 0}, "on_each_pair's_order": {"agree": 1, "disagree": 0}}, "HSE06 against r²SCAN": {"on_each_member's_sign": {"agree": 2, "disagree": 0}, "on_each_pair's_order": {"agree": 1, "disagree": 0}, "mean_difference": -0.015, "mean_absolute_difference_as_percent_of_the_mean_size": 0.0, "mean_absolute_difference_in_changes_between_members_as_percent_of_their_mean_size": 0.6}, "PBEsol against r²SCAN": {"on_each_member's_sign": {"agree": 2, "disagree": 0}, "on_each_pair's_order": {"agree": 1, "disagree": 0}, "mean_difference": -0.005, "mean_absolute_difference_as_percent_of_the_mean_size": 0.0, "mean_absolute_difference_in_changes_between_members_as_percent_of_their_mean_size": 5.3}}}, {"quantity": "C 1s binding energy from the clean face's vacuum level, in eV", "methods_and_checks": ["Plane-wave PAW DFT in VASP 6.6.1, as the difference of total energies with and without a core hole, corrected on a surface for the hole's periodic images. Each functional takes the same structure, which r²SCAN+rVV10 in our DFT code relaxed, mostly from a learned potential's proposal. Each element's binding energies are tied to one measured line, so the functionals' agreement on their size shows little, and it's their changes between members that test them. The runs have a frozen core, and on our test molecules r²SCAN's 2p shifts of Al, Si, P and S were on average 6 to 7% larger than all-electron PySCF's, by up to 0.6 eV, and some metals' were off by as large a share or more. A small shift whose initial- and final-state parts nearly cancel can be off by a larger one. A member with unlike atoms of an element gives the sort that its note names. Unless the quantity names an element, that atom can be of another element from one member to the next, as the one that binds comes first. Outside metals each face has its own zero, its vacuum level, so a change of binding energy between faces includes that of their potentials, and spectra wouldn't show it as it stands. Members can differ in their site and coverage, and their own records have the known errors."], "members": [{"member": "bare monoclinic ZrO₂(-111)", "note": "1s of C in W(CO)6, bonded to O and W, and to O of the surface; its own record has a doubt; its sort is unchecked against measurements. Its energy was slow to settle, probably as electrons drifted into a level that the hole pulls down, so every functional's value may include some or all of that transfer.", "r²SCAN": 292.06, "HSE06": 292.38, "PBEsol": 292.06}, {"member": "hydroxylated monoclinic ZrO₂(-111), with 4.5 bridging OH per nm²", "note": "1s of C in W(CO)6, bonded to O and W; its own record has a doubt; its sort is unchecked against measurements. Its energy was slow to settle, probably as electrons drifted into a level that the hole pulls down, so every functional's value may include some or all of that transfer.", "r²SCAN": 292.77, "HSE06": 293.17, "PBEsol": 292.7}], "agreement": {"margin": 0.1, "all methods": {"on_each_member's_sign": {"agree": 2, "disagree": 0}, "on_each_pair's_order": {"agree": 1, "disagree": 0}}, "HSE06 against r²SCAN": {"on_each_member's_sign": {"agree": 2, "disagree": 0}, "on_each_pair's_order": {"agree": 1, "disagree": 0}, "mean_difference": 0.36, "mean_absolute_difference_as_percent_of_the_mean_size": 0.1, "mean_absolute_difference_in_changes_between_members_as_percent_of_their_mean_size": 11.3}, "PBEsol against r²SCAN": {"on_each_member's_sign": {"agree": 2, "disagree": 0}, "on_each_pair's_order": {"agree": 1, "disagree": 0}, "mean_difference": -0.035, "mean_absolute_difference_as_percent_of_the_mean_size": 0.0, "mean_absolute_difference_in_changes_between_members_as_percent_of_their_mean_size": 9.9}}}, {"quantity": "shift from the substrate's own line, of a surface atom that the species has changed, in eV", "methods_and_checks": ["Plane-wave PAW DFT in VASP 6.6.1, as the difference of total energies with and without a core hole, corrected on a surface for the hole's periodic images. Each functional takes the same structure, which r²SCAN+rVV10 in our DFT code relaxed, mostly from a learned potential's proposal. Each element's binding energies are tied to one measured line, so the functionals' agreement on their size shows little, and it's their changes between members that test them. The runs have a frozen core, and on our test molecules r²SCAN's 2p shifts of Al, Si, P and S were on average 6 to 7% larger than all-electron PySCF's, by up to 0.6 eV, and some metals' were off by as large a share or more. A small shift whose initial- and final-state parts nearly cancel can be off by a larger one. A member with unlike atoms of an element gives the sort that its note names. Unless the quantity names an element, that atom can be of another element from one member to the next, as the one that binds comes first. Outside metals each face has its own zero, its vacuum level, so a change of binding energy between faces includes that of their potentials, and spectra wouldn't show it as it stands. Members can differ in their site and coverage, and their own records have the known errors."], "members": [{"member": "bare monoclinic ZrO₂(-111)", "note": "3d5/2 of surface Zr bonded to 6 O, and to O of the species; its own record has a doubt; its sort is unchecked against measurements. Its energy was slow to settle, probably as electrons drifted into a level that the hole pulls down, so every functional's value may include some or all of that transfer.", "HSE06": 0.04, "PBEsol": 0.0}, {"member": "hydroxylated monoclinic ZrO₂(-111), with 4.5 bridging OH per nm²", "note": "3d5/2 of surface Zr bonded to 6 O, and to O of the species; its sort is unchecked against measurements", "r²SCAN": -0.21, "HSE06": -0.21, "PBEsol": -0.18}]}]}